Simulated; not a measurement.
{"material": "amorphous Ti₀.₇Nb₀.₃O₂.₁₅ on GaN", "family": "amorphous insulators on GaN and silicon carbide", "design": {"channel": "GaN", "host": "Ti", "guest": "Nb", "share": 0.3, "nitrogen": 0}, "what": "one periodic stack of amorphous Ti₀.₇Nb₀.₃O₂.₁₅ and GaN(0001), with two interfaces", "formula": "Ga120Nb10Ti24H18N120O82", "method": "Quenched from the melt with the learned potential PET-MAD, and partly relaxed in r²SCAN with the channel's inner planes held. The barriers use this stack's line-up, HSE06 edges for the channel, and dielectric-dependent PBE0 edges for the vibrating glass. The channel is two mirrored halves, whose backs are capped with hydrogen and face each other across a gap.", "check_against_measurements": {"summary": "Barriers for holes were compared with 18 photoemission values from three groups, mostly of simple oxides on GaN. A change of insulator within one group's values was 0.63 eV off, against 1.03 eV for predicting no change, but among the metal oxides alone it was hardly better than predicting no change. Barriers for electrons failed the same check (1.6 eV off, no better than no change), and oxynitrides, the interface's own dipole and the other properties are unchecked.", "properties": {"barrier for holes": {"bar": "missed, with an error in a change of 0.63 eV, where 0.5 was allowed and predicting no change gives 1.03", "least_change_taken_as_resolved": "0.65 eV"}}, "failed": {"barrier for electrons": "an error in a change of 1.63 eV, against a bar of 0.50 and 1.60 for predicting no change"}}, "known_limit": "Against 12 measured cases on GaN and SiC, ten of this method's conduction edges were within about 0.8 eV, as often high as low. MgO's was about 3 eV too low, and that of an oxide of Al and Ti 1.5 eV too high. So a change in the barrier for electrons between insulators was no better than predicting none.", "caveats": ["By our own rule, a cell is partly crystallised if its cations' strongest Bragg peak is over half a perfect crystal's. Glassy ones have 0.15 to 0.4 of it, and some lie between.", "The hybrid's gaps of these glasses can miss those of real films by about 2 eV either way. Silica's is 9.9 eV against a measured 8.9 (Afanas'ev and Stesmans, 2000), and MgO's barriers on GaN are 2.3 eV for holes and 0.1 for electrons, against a measured 1.2 and 2.8 (Supardan and colleagues, 2019)."], "against_photoemission": "This very pair wasn't compared. In the check's TiO₂ on GaN, the insulator's conduction edge over the channel's valence edge is 0.53 eV above one group's measured value, and the barrier for holes is 0.34 eV above one group's measured value. This design may miss by another amount.", "quench_ps": 13.8, "partly_crystallised": false, "strongest_bragg_peak_of_the_cations": 0.252, "barriers_ev": {"electrons": 0.658, "holes": 1.233}, "r2scan_gap_at_one_k_point_ev": 2.14, "largest_force_left_ev_angstrom": 0.059, "structure_from_learned_potential": {"lattice_angstrom": [[9.567, 5.524, 0.0], [-9.567, 5.524, 0.0], [0.0, 0.0, 46.631]], "sites_fractional": [["Ga", 0.9978, 0.5057, 0.6024], ["Ga", 0.1628, 0.837, 0.5991], ["Ga", 0.9988, 0.9999, 0.6017], ["Ga", 0.1648, 0.3361, 0.6027], ["Ga", 0.3277, 0.6733, 0.6005], ["Ga", 0.3329, 0.1713, 0.5999], ["Ga", 0.4954, 0.5045, 0.6023], ["Ga", 0.6595, 0.8371, 0.6019], ["Ga", 0.5009, 0.0078, 0.5998], ["Ga", 0.6662, 0.3378, 0.6029], ["Ga", 0.8237, 0.6666, 0.6015], ["Ga", 0.8358, 0.1712, 0.5996], ["N", 0.1595, 0.6694, 0.5866], ["N", 0.3319, 0.0044, 0.5871], ["N", 0.1644, 0.1691, 0.5877], ["N", 0.3291, 0.5046, 0.5886], ["N", 0.4954, 0.8386, 0.5873], ["N", 0.5012, 0.3393, 0.5881], ["N", 0.6588, 0.6708, 0.5878], ["N", 0.8305, 0.9992, 0.5881], ["N", 0.6708, 0.1745, 0.5873], ["N", 0.8308, 0.5029, 0.5884], ["N", 0.9914, 0.8316, 0.5875], ["N", 0.0029, 0.3419, 0.588], ["Ga", 0.1652, 0.6663, 0.5454], ["Ga", 0.3333, 0.0006, 0.5454], ["Ga", 0.1661, 0.1671, 0.5459], ["Ga", 0.3328, 0.5002, 0.5464], ["Ga", 0.4996, 0.8338, 0.5457], ["Ga", 0.5012, 0.3347, 0.5462], ["Ga", 0.6654, 0.6672, 0.5461], ["Ga", 0.8328, 0.9991, 0.5461], ["Ga", 0.6677, 0.1685, 0.5457], ["Ga", 0.8333, 0.5002, 0.5464], ["Ga", 0.9982, 0.8328, 0.5458], ["Ga", 0.0013, 0.3353, 0.5461], ["N", 0.0, 0.5, 0.5323], ["N", 0.1667, 0.8333, 0.5323], ["N", 0.0, 0.0, 0.5323], ["N", 0.1667, 0.3333, 0.5323], ["N", 0.3333, 0.6667, 0.5323], ["N", 0.3333, 0.1667, 0.5323], ["N", 0.5, 0.5, 0.5323], ["N", 0.6667, 0.8333, 0.5323], ["N", 0.5, 0.0, 0.5323], ["N", 0.6667, 0.3333, 0.5323], ["N", 0.8333, 0.6667, 0.5323], ["N", 0.8333, 0.1667, 0.5323], ["Ga", 0.0, 0.5, 0.4903], ["Ga", 0.1667, 0.8333, 0.4903], ["Ga", 0.0, 0.0, 0.4903], ["Ga", 0.1667, 0.3333, 0.4903], ["Ga", 0.3333, 0.6667, 0.4903], ["Ga", 0.3333, 0.1667, 0.4903], ["Ga", 0.5, 0.5, 0.4903], ["Ga", 0.6667, 0.8333, 0.4903], ["Ga", 0.5, 0.0, 0.4903], ["Ga", 0.6667, 0.3333, 0.4903], ["Ga", 0.8333, 0.6667, 0.4903], ["Ga", 0.8333, 0.1667, 0.4903], ["N", 0.1667, 0.6667, 0.4766], ["N", 0.3333, 1.0, 0.4766], ["N", 0.1667, 0.1667, 0.4766], ["N", 0.3333, 0.5, 0.4766], ["N", 0.5, 0.8333, 0.4766], ["N", 0.5, 0.3333, 0.4766], ["N", 0.6667, 0.6667, 0.4766], ["N", 0.8333, 1.0, 0.4766], ["N", 0.6667, 0.1667, 0.4766], ["N", 0.8333, 0.5, 0.4766], ["N", 0.0, 0.8333, 0.4766], ["N", 1.0, 0.3333, 0.4766], ["Ga", 0.1667, 0.6667, 0.4346], ["Ga", 0.3333, 1.0, 0.4346], ["Ga", 0.1667, 0.1667, 0.4346], ["Ga", 0.3333, 0.5, 0.4346], ["Ga", 0.5, 0.8333, 0.4346], ["Ga", 0.5, 0.3333, 0.4346], ["Ga", 0.6667, 0.6667, 0.4346], ["Ga", 0.8333, 1.0, 0.4346], ["Ga", 0.6667, 0.1667, 0.4346], ["Ga", 0.8333, 0.5, 0.4346], ["Ga", 0.0, 0.8333, 0.4346], ["Ga", 1.0, 0.3333, 0.4346], ["N", 0.0, 0.5, 0.4209], ["N", 0.1667, 0.8333, 0.4209], ["N", 0.0, 0.0, 0.4209], ["N", 0.1667, 0.3333, 0.4209], ["N", 0.3333, 0.6667, 0.4209], ["N", 0.3333, 0.1667, 0.4209], ["N", 0.5, 0.5, 0.4209], ["N", 0.6667, 0.8333, 0.4209], ["N", 0.5, 0.0, 0.4209], ["N", 0.6667, 0.3333, 0.4209], ["N", 0.8333, 0.6667, 0.4209], ["N", 0.8333, 0.1667, 0.4209], ["Ga", 0.0, 0.5, 0.3789], ["Ga", 0.1667, 0.8333, 0.3789], ["Ga", 0.0, 0.0, 0.3789], ["Ga", 0.1667, 0.3333, 0.3789], ["Ga", 0.3333, 0.6667, 0.3789], ["Ga", 0.3333, 0.1667, 0.3789], ["Ga", 0.5, 0.5, 0.3789], ["Ga", 0.6667, 0.8333, 0.3789], ["Ga", 0.5, 0.0, 0.3789], ["Ga", 0.6667, 0.3333, 0.3789], ["Ga", 0.8333, 0.6667, 0.3789], ["Ga", 0.8333, 0.1667, 0.3789], ["N", 0.1667, 0.6667, 0.3652], ["N", 0.3333, 1.0, 0.3652], ["N", 0.1667, 0.1667, 0.3652], ["N", 0.3333, 0.5, 0.3652], ["N", 0.5, 0.8333, 0.3652], ["N", 0.5, 0.3333, 0.3652], ["N", 0.6667, 0.6667, 0.3652], ["N", 0.8333, 1.0, 0.3652], ["N", 0.6667, 0.1667, 0.3652], ["N", 0.8333, 0.5, 0.3652], ["N", 0.0, 0.8333, 0.3652], ["N", 1.0, 0.3333, 0.3652], ["H", 0.3333, 1.0, 0.3433], ["H", 0.1667, 0.1667, 0.3433], ["H", 0.3333, 0.5, 0.3433], ["H", 0.5, 0.8333, 0.3433], ["H", 0.6667, 0.6667, 0.3433], ["H", 0.6667, 0.1667, 0.3433], ["H", 0.8333, 0.5, 0.3433], ["H", 0.0, 0.8333, 0.3433], ["H", 1.0, 0.3333, 0.3433], ["Ga", 0.0017, 0.5019, 0.0003], ["Ga", 0.1681, 0.8349, 0.9996], ["Ga", 0.0018, 0.0048, 0.9959], ["Ga", 0.169, 0.3348, 0.0], ["Ga", 0.3334, 0.6688, 0.9998], ["Ga", 0.3355, 0.1665, 0.0028], ["Ga", 0.5017, 0.5, 0.0001], ["Ga", 0.6671, 0.8356, 0.0017], ["Ga", 0.5001, 0.0031, 0.0001], ["Ga", 0.668, 0.336, 0.9997], ["Ga", 0.8342, 0.6683, 0.0012], ["Ga", 0.8293, 0.1678, 0.997], ["N", 0.1672, 0.6682, 0.0139], ["N", 0.3329, 0.9981, 0.0146], ["N", 0.1654, 0.1659, 0.0137], ["N", 0.3351, 0.5039, 0.0137], ["N", 0.4987, 0.8355, 0.0142], ["N", 0.5031, 0.3343, 0.0149], ["N", 0.6672, 0.668, 0.0139], ["N", 0.8363, 0.0047, 0.0121], ["N", 0.6664, 0.1687, 0.0137], ["N", 0.8348, 0.5014, 0.0143], ["N", 0.0014, 0.8384, 0.0122], ["N", 0.999, 0.3323, 0.0122], ["Ga", 0.167, 0.6671, 0.0556], ["Ga", 0.3336, 0.9992, 0.056], ["Ga", 0.1656, 0.1659, 0.0554], ["Ga", 0.3337, 0.5007, 0.0554], ["Ga", 0.4993, 0.8336, 0.0557], ["Ga", 0.5011, 0.3336, 0.0561], ["Ga", 0.6664, 0.6664, 0.0557], ["Ga", 0.8349, 0.0017, 0.0546], ["Ga", 0.667, 0.1671, 0.0552], ["Ga", 0.8334, 0.4997, 0.0558], ["Ga", 0.0008, 0.8352, 0.0548], ["Ga", 0.9995, 0.3326, 0.0548], ["N", 0.0, 0.5, 0.0694], ["N", 0.1667, 0.8333, 0.0694], ["N", 0.0, 0.0, 0.0694], ["N", 0.1667, 0.3333, 0.0694], ["N", 0.3333, 0.6667, 0.0694], ["N", 0.3333, 0.1667, 0.0694], ["N", 0.5, 0.5, 0.0694], ["N", 0.6667, 0.8333, 0.0694], ["N", 0.5, 0.0, 0.0694], ["N", 0.6667, 0.3333, 0.0694], ["N", 0.8333, 0.6667, 0.0694], ["N", 0.8333, 0.1667, 0.0694], ["Ga", 0.0, 0.5, 0.1114], ["Ga", 0.1667, 0.8333, 0.1114], ["Ga", 0.0, 0.0, 0.1114], ["Ga", 0.1667, 0.3333, 0.1114], ["Ga", 0.3333, 0.6667, 0.1114], ["Ga", 0.3333, 0.1667, 0.1114], ["Ga", 0.5, 0.5, 0.1114], ["Ga", 0.6667, 0.8333, 0.1114], ["Ga", 0.5, 0.0, 0.1114], ["Ga", 0.6667, 0.3333, 0.1114], ["Ga", 0.8333, 0.6667, 0.1114], ["Ga", 0.8333, 0.1667, 0.1114], ["N", 0.1667, 0.6667, 0.1251], ["N", 0.3333, 1.0, 0.1251], ["N", 0.1667, 0.1667, 0.1251], ["N", 0.3333, 0.5, 0.1251], ["N", 0.5, 0.8333, 0.1251], ["N", 0.5, 0.3333, 0.1251], ["N", 0.6667, 0.6667, 0.1251], ["N", 0.8333, 1.0, 0.1251], ["N", 0.6667, 0.1667, 0.1251], ["N", 0.8333, 0.5, 0.1251], ["N", 0.0, 0.8333, 0.1251], ["N", 1.0, 0.3333, 0.1251], ["Ga", 0.1667, 0.6667, 0.1671], ["Ga", 0.3333, 1.0, 0.1671], ["Ga", 0.1667, 0.1667, 0.1671], ["Ga", 0.3333, 0.5, 0.1671], ["Ga", 0.5, 0.8333, 0.1671], ["Ga", 0.5, 0.3333, 0.1671], ["Ga", 0.6667, 0.6667, 0.1671], ["Ga", 0.8333, 1.0, 0.1671], ["Ga", 0.6667, 0.1667, 0.1671], ["Ga", 0.8333, 0.5, 0.1671], ["Ga", 0.0, 0.8333, 0.1671], ["Ga", 1.0, 0.3333, 0.1671], ["N", 0.0, 0.5, 0.1808], ["N", 0.1667, 0.8333, 0.1808], ["N", 0.0, 0.0, 0.1808], ["N", 0.1667, 0.3333, 0.1808], ["N", 0.3333, 0.6667, 0.1808], ["N", 0.3333, 0.1667, 0.1808], ["N", 0.5, 0.5, 0.1808], ["N", 0.6667, 0.8333, 0.1808], ["N", 0.5, 0.0, 0.1808], ["N", 0.6667, 0.3333, 0.1808], ["N", 0.8333, 0.6667, 0.1808], ["N", 0.8333, 0.1667, 0.1808], ["Ga", 0.0, 0.5, 0.2228], ["Ga", 0.1667, 0.8333, 0.2228], ["Ga", 0.0, 0.0, 0.2228], ["Ga", 0.1667, 0.3333, 0.2228], ["Ga", 0.3333, 0.6667, 0.2228], ["Ga", 0.3333, 0.1667, 0.2228], ["Ga", 0.5, 0.5, 0.2228], ["Ga", 0.6667, 0.8333, 0.2228], ["Ga", 0.5, 0.0, 0.2228], ["Ga", 0.6667, 0.3333, 0.2228], ["Ga", 0.8333, 0.6667, 0.2228], ["Ga", 0.8333, 0.1667, 0.2228], ["N", 0.1667, 0.6667, 0.2365], ["N", 0.3333, 1.0, 0.2365], ["N", 0.1667, 0.1667, 0.2365], ["N", 0.3333, 0.5, 0.2365], ["N", 0.5, 0.8333, 0.2365], ["N", 0.5, 0.3333, 0.2365], ["N", 0.6667, 0.6667, 0.2365], ["N", 0.8333, 1.0, 0.2365], ["N", 0.6667, 0.1667, 0.2365], ["N", 0.8333, 0.5, 0.2365], ["N", 0.0, 0.8333, 0.2365], ["N", 1.0, 0.3333, 0.2365], ["H", 0.3333, 1.0, 0.2584], ["H", 0.1667, 0.1667, 0.2584], ["H", 0.3333, 0.5, 0.2584], ["H", 0.5, 0.8333, 0.2584], ["H", 0.6667, 0.6667, 0.2584], ["H", 0.6667, 0.1667, 0.2584], ["H", 0.8333, 0.5, 0.2584], ["H", 0.0, 0.8333, 0.2584], ["H", 1.0, 0.3333, 0.2584], ["O", 0.8663, 0.4989, 0.8557], ["O", 0.4924, 0.4605, 0.9621], ["Ti", 0.9305, 0.6344, 0.7233], ["Ti", 0.0443, 0.0421, 0.9187], ["Ti", 0.1078, 0.4141, 0.7113], ["O", 0.0613, 0.2053, 0.7762], ["O", 0.1861, 0.8398, 0.9597], ["O", 0.3527, 0.1981, 0.6399], ["O", 0.7305, 0.2728, 0.6881], ["O", 0.2478, 0.1698, 0.9183], ["O", 0.2822, 0.9085, 0.8605], ["O", 0.4944, 0.3777, 0.6853], ["O", 0.0613, 0.2315, 0.9005], ["O", 0.2145, 0.5219, 0.682], ["O", 0.9547, 0.0929, 0.8333], ["Ti", 0.9835, 0.3248, 0.7759], ["O", 0.6747, 0.3501, 0.6433], ["O", 0.0856, 0.4513, 0.7487], ["Ti", 0.1591, 0.6831, 0.937], ["O", 0.3421, 0.1602, 0.9635], ["O", 0.3626, 0.059, 0.6838], ["O", 0.1462, 0.4415, 0.8066], ["O", 0.6614, 0.7151, 0.6875], ["Ti", 0.6259, 0.6062, 0.8361], ["Ti", 0.2083, 0.2456, 0.7512], ["O", 0.1685, 0.1401, 0.6822], ["O", 0.4195, 0.7682, 0.6921], ["O", 0.1186, 0.9301, 0.9122], ["O", 0.8948, 0.3732, 0.8037], ["Ti", 0.222, 0.9364, 0.7607], ["Nb", 0.6055, 0.8595, 0.6798], ["O", 0.9691, 0.2512, 0.6949], ["O", 0.4995, 0.0072, 0.9598], ["Nb", 0.9026, 0.7063, 0.7817], ["O", 0.1669, 0.6603, 0.8454], ["O", 0.8608, 0.5421, 0.755], ["Ti", 0.0623, 0.0446, 0.8143], ["O", 0.0006, 0.0165, 0.9562], ["Ti", 0.3372, 0.3323, 0.9442], ["O", 0.0212, 0.0115, 0.6413], ["Ti", 0.8283, 0.1017, 0.7205], ["O", 0.8304, 0.6458, 0.9617], ["Nb", 0.2859, 0.3956, 0.8123], ["O", 0.7494, 0.6547, 0.8046], ["O", 0.6375, 0.8296, 0.963], ["O", 0.0636, 0.9162, 0.8377], ["Ti", 0.9146, 0.1315, 0.8694], ["O", 0.2881, 0.6988, 0.6374], ["Ti", 0.6413, 0.5618, 0.6672], ["O", 0.688, 0.9076, 0.7219], ["Ti", 0.7162, 0.4242, 0.8799], ["O", 0.6151, 0.842, 0.6405], ["O", 0.0074, 0.9066, 0.7828], ["Ti", 0.6397, 0.8783, 0.8794], ["O", 0.9953, 0.5223, 0.6431], ["O", 0.2255, 0.3419, 0.7173], ["O", 0.2712, 0.417, 0.8548], ["O", 0.0792, 0.7743, 0.7443], ["Nb", 0.0015, 0.4779, 0.8356], ["O", 0.3199, 0.8412, 0.9154], ["O", 0.698, 0.3486, 0.9599], ["O", 0.1522, 0.868, 0.6375], ["Ti", 0.1677, 0.6398, 0.6658], ["Ti", 0.3034, 0.7718, 0.8766], ["O", 0.7529, 0.3194, 0.9075], ["Nb", 0.2052, 0.4166, 0.8907], ["O", 0.8239, 0.9973, 0.6794], ["O", 0.5736, 0.0232, 0.6888], ["O", 0.4743, 0.4939, 0.6421], ["O", 0.8277, 0.7358, 0.7391], ["Ti", 0.5535, 0.1712, 0.6672], ["O", 0.2343, 0.2036, 0.8176], ["Ti", 0.3825, 0.9136, 0.703], ["O", 0.3375, 0.3828, 0.7728], ["Ti", 0.8376, 0.8608, 0.714], ["O", 0.465, 0.5545, 0.817], ["O", 0.175, 0.3153, 0.6425], ["O", 0.527, 0.0686, 0.6371], ["O", 0.0077, 0.6356, 0.9157], ["O", 0.471, 0.8252, 0.8621], ["Nb", 0.3033, 0.028, 0.9313], ["O", 0.9825, 0.8498, 0.6913], ["O", 0.3312, 0.6897, 0.9594], ["O", 0.741, 0.5474, 0.9067], ["Nb", 0.8361, 0.5179, 0.9384], ["O", 0.7808, 0.5478, 0.6914], ["Nb", 0.5078, 0.8333, 0.9396], ["O", 0.766, 0.6394, 0.6392], ["O", 0.7338, 0.0618, 0.8642], ["O", 0.792, 0.1696, 0.9583], ["O", 0.6747, 0.759, 0.857], ["O", 0.8381, 0.2043, 0.7509], ["Ti", 0.8357, 0.4368, 0.6726], ["O", 0.3542, 0.4386, 0.9111], ["O", 0.4723, 0.1311, 0.9143], ["O", 0.1974, 0.8034, 0.6873], ["Ti", 0.661, 0.1622, 0.9345], ["O", 0.2414, 0.1011, 0.7485], ["O", 0.3648, 0.9361, 0.7398], ["Ti", 0.1675, 0.8339, 0.8302], ["O", 0.6003, 0.4508, 0.8551], ["O", 0.1951, 0.3334, 0.9613], ["Nb", 0.3247, 0.3089, 0.6661], ["O", 0.2069, 0.586, 0.8999], ["O", 0.995, 0.5291, 0.6994], ["Nb", 0.1473, 0.9564, 0.6705], ["O", 0.885, 0.181, 0.6373], ["O", 0.0123, 0.5306, 0.9608], ["O", 0.5305, 0.7437, 0.9089], ["O", 0.631, 0.0003, 0.9149], ["O", 0.0018, 0.3481, 0.86], ["O", 0.9468, 0.0374, 0.7292], ["Ti", 0.9817, 0.1423, 0.6613], ["O", 0.2634, 0.9247, 0.7978], ["O", 0.8862, 0.9819, 0.8922], ["O", 0.013, 0.6717, 0.8062]]}, "structure_after_r2scan": {"lattice_angstrom": [[9.567, 5.524, 0.0], [-9.567, 5.524, 0.0], [0.0, 0.0, 46.631]], "sites_fractional": [["Ga", 0.9988, 0.5019, 0.6019], ["Ga", 0.1644, 0.834, 0.5989], ["Ga", 0.0001, 0.9966, 0.6012], ["Ga", 0.1668, 0.3318, 0.6034], ["Ga", 0.3302, 0.671, 0.6005], ["Ga", 0.3326, 0.1671, 0.602], ["Ga", 0.496, 0.5001, 0.6035], ["Ga", 0.6608, 0.8338, 0.6025], ["Ga", 0.5018, 0.0061, 0.6003], ["Ga", 0.6679, 0.3353, 0.6033], ["Ga", 0.8259, 0.6644, 0.6012], ["Ga", 0.8377, 0.168, 0.6006], ["N", 0.1617, 0.6665, 0.5867], ["N", 0.3328, 0.0025, 0.5874], ["N", 0.1662, 0.1664, 0.5879], ["N", 0.3311, 0.5014, 0.5892], ["N", 0.4978, 0.8375, 0.5876], ["N", 0.5008, 0.3351, 0.5891], ["N", 0.6591, 0.667, 0.5883], ["N", 0.8315, 0.9965, 0.5883], ["N", 0.673, 0.1725, 0.5878], ["N", 0.8319, 0.5003, 0.5883], ["N", 0.9934, 0.829, 0.5873], ["N", 0.0047, 0.338, 0.5883], ["Ga", 0.1656, 0.6661, 0.5454], ["Ga", 0.3336, 0.001, 0.5457], ["Ga", 0.1669, 0.167, 0.5462], ["Ga", 0.333, 0.4996, 0.5467], ["Ga", 0.5, 0.834, 0.5459], ["Ga", 0.5005, 0.3339, 0.5468], ["Ga", 0.6651, 0.6666, 0.5464], ["Ga", 0.8328, 0.9989, 0.5463], ["Ga", 0.6681, 0.1683, 0.546], ["Ga", 0.8332, 0.4998, 0.5463], ["Ga", 0.9984, 0.8326, 0.5457], ["Ga", 0.0016, 0.3346, 0.5463], ["N", 0.0, 0.5, 0.5323], ["N", 0.1667, 0.8333, 0.5323], ["N", 0.0, 0.0, 0.5323], ["N", 0.1667, 0.3333, 0.5323], ["N", 0.3333, 0.6667, 0.5323], ["N", 0.3333, 0.1667, 0.5323], ["N", 0.5, 0.5, 0.5323], ["N", 0.6667, 0.8333, 0.5323], ["N", 0.5, 0.0, 0.5323], ["N", 0.6667, 0.3333, 0.5323], ["N", 0.8333, 0.6667, 0.5323], ["N", 0.8333, 0.1667, 0.5323], ["Ga", 0.0, 0.5, 0.4903], ["Ga", 0.1667, 0.8333, 0.4903], ["Ga", 0.0, 0.0, 0.4903], ["Ga", 0.1667, 0.3333, 0.4903], ["Ga", 0.3333, 0.6667, 0.4903], ["Ga", 0.3333, 0.1667, 0.4903], ["Ga", 0.5, 0.5, 0.4903], ["Ga", 0.6667, 0.8333, 0.4903], ["Ga", 0.5, 0.0, 0.4903], ["Ga", 0.6667, 0.3333, 0.4903], ["Ga", 0.8333, 0.6667, 0.4903], ["Ga", 0.8333, 0.1667, 0.4903], ["N", 0.1667, 0.6667, 0.4766], ["N", 0.3333, 1.0, 0.4766], ["N", 0.1667, 0.1667, 0.4766], ["N", 0.3333, 0.5, 0.4766], ["N", 0.5, 0.8333, 0.4766], ["N", 0.5, 0.3333, 0.4766], ["N", 0.6667, 0.6667, 0.4766], ["N", 0.8333, 1.0, 0.4766], ["N", 0.6667, 0.1667, 0.4766], ["N", 0.8333, 0.5, 0.4766], ["N", 0.0, 0.8333, 0.4766], ["N", 1.0, 0.3333, 0.4766], ["Ga", 0.1667, 0.6667, 0.4346], ["Ga", 0.3333, 1.0, 0.4346], ["Ga", 0.1667, 0.1667, 0.4346], ["Ga", 0.3333, 0.5, 0.4346], ["Ga", 0.5, 0.8333, 0.4346], ["Ga", 0.5, 0.3333, 0.4346], ["Ga", 0.6667, 0.6667, 0.4346], ["Ga", 0.8333, 1.0, 0.4346], ["Ga", 0.6667, 0.1667, 0.4346], ["Ga", 0.8333, 0.5, 0.4346], ["Ga", 0.0, 0.8333, 0.4346], ["Ga", 1.0, 0.3333, 0.4346], ["N", 0.0, 0.5, 0.4209], ["N", 0.1667, 0.8333, 0.4209], ["N", 0.0, 0.0, 0.4209], ["N", 0.1667, 0.3333, 0.4209], ["N", 0.3333, 0.6667, 0.4209], ["N", 0.3333, 0.1667, 0.4209], ["N", 0.5, 0.5, 0.4209], ["N", 0.6667, 0.8333, 0.4209], ["N", 0.5, 0.0, 0.4209], ["N", 0.6667, 0.3333, 0.4209], ["N", 0.8333, 0.6667, 0.4209], ["N", 0.8333, 0.1667, 0.4209], ["Ga", 0.0, 0.5, 0.3789], ["Ga", 0.1667, 0.8333, 0.3789], ["Ga", 0.0, 0.0, 0.3789], ["Ga", 0.1667, 0.3333, 0.3789], ["Ga", 0.3333, 0.6667, 0.3789], ["Ga", 0.3333, 0.1667, 0.3789], ["Ga", 0.5, 0.5, 0.3789], ["Ga", 0.6667, 0.8333, 0.3789], ["Ga", 0.5, 0.0, 0.3789], ["Ga", 0.6667, 0.3333, 0.3789], ["Ga", 0.8333, 0.6667, 0.3789], ["Ga", 0.8333, 0.1667, 0.3789], ["N", 0.1667, 0.6667, 0.3652], ["N", 0.3333, 1.0, 0.3652], ["N", 0.1667, 0.1667, 0.3652], ["N", 0.3333, 0.5, 0.3652], ["N", 0.5, 0.8333, 0.3652], ["N", 0.5, 0.3333, 0.3652], ["N", 0.6667, 0.6667, 0.3652], ["N", 0.8333, 1.0, 0.3652], ["N", 0.6667, 0.1667, 0.3652], ["N", 0.8333, 0.5, 0.3652], ["N", 0.0, 0.8333, 0.3652], ["N", 1.0, 0.3333, 0.3652], ["H", 0.3333, 1.0, 0.3433], ["H", 0.1667, 0.1667, 0.3433], ["H", 0.3333, 0.5, 0.3433], ["H", 0.5, 0.8333, 0.3433], ["H", 0.6667, 0.6667, 0.3433], ["H", 0.6667, 0.1667, 0.3433], ["H", 0.8333, 0.5, 0.3433], ["H", 0.0, 0.8333, 0.3433], ["H", 1.0, 0.3333, 0.3433], ["Ga", 0.0028, 0.4999, 0.0007], ["Ga", 0.1696, 0.8323, 0.9997], ["Ga", 0.0032, 0.002, 0.9962], ["Ga", 0.1702, 0.3322, 0.0001], ["Ga", 0.3354, 0.6668, 1.0], ["Ga", 0.3366, 0.1637, 0.003], ["Ga", 0.5018, 0.4968, 0.0003], ["Ga", 0.668, 0.8339, 0.0024], ["Ga", 0.501, 0.0001, 0.9999], ["Ga", 0.6692, 0.3337, 0.9996], ["Ga", 0.835, 0.6657, 0.0009], ["Ga", 0.8301, 0.1655, 0.9973], ["N", 0.1689, 0.6662, 0.014], ["N", 0.3342, 0.9956, 0.0146], ["N", 0.1669, 0.1635, 0.0138], ["N", 0.3359, 0.5013, 0.0137], ["N", 0.4996, 0.8336, 0.0145], ["N", 0.5042, 0.3319, 0.0149], ["N", 0.6682, 0.6656, 0.0137], ["N", 0.8381, 0.0029, 0.0123], ["N", 0.6669, 0.1664, 0.0136], ["N", 0.8358, 0.4993, 0.0143], ["N", 0.0026, 0.8355, 0.0122], ["N", 0.0002, 0.3302, 0.0122], ["Ga", 0.1672, 0.6669, 0.0556], ["Ga", 0.3337, 0.9989, 0.056], ["Ga", 0.1657, 0.1656, 0.0554], ["Ga", 0.3337, 0.5004, 0.0555], ["Ga", 0.4992, 0.8335, 0.0559], ["Ga", 0.5013, 0.3334, 0.0561], ["Ga", 0.6666, 0.666, 0.0557], ["Ga", 0.8353, 0.0017, 0.0547], ["Ga", 0.6667, 0.1667, 0.0552], ["Ga", 0.8333, 0.4995, 0.0558], ["Ga", 0.0008, 0.8347, 0.0548], ["Ga", 0.9996, 0.3323, 0.0549], ["N", 0.0, 0.5, 0.0694], ["N", 0.1667, 0.8333, 0.0694], ["N", 0.0, 0.0, 0.0694], ["N", 0.1667, 0.3333, 0.0694], ["N", 0.3333, 0.6667, 0.0694], ["N", 0.3333, 0.1667, 0.0694], ["N", 0.5, 0.5, 0.0694], ["N", 0.6667, 0.8333, 0.0694], ["N", 0.5, 0.0, 0.0694], ["N", 0.6667, 0.3333, 0.0694], ["N", 0.8333, 0.6667, 0.0694], ["N", 0.8333, 0.1667, 0.0694], ["Ga", 0.0, 0.5, 0.1114], ["Ga", 0.1667, 0.8333, 0.1114], ["Ga", 0.0, 0.0, 0.1114], ["Ga", 0.1667, 0.3333, 0.1114], ["Ga", 0.3333, 0.6667, 0.1114], ["Ga", 0.3333, 0.1667, 0.1114], ["Ga", 0.5, 0.5, 0.1114], ["Ga", 0.6667, 0.8333, 0.1114], ["Ga", 0.5, 0.0, 0.1114], ["Ga", 0.6667, 0.3333, 0.1114], ["Ga", 0.8333, 0.6667, 0.1114], ["Ga", 0.8333, 0.1667, 0.1114], ["N", 0.1667, 0.6667, 0.1251], ["N", 0.3333, 1.0, 0.1251], ["N", 0.1667, 0.1667, 0.1251], ["N", 0.3333, 0.5, 0.1251], ["N", 0.5, 0.8333, 0.1251], ["N", 0.5, 0.3333, 0.1251], ["N", 0.6667, 0.6667, 0.1251], ["N", 0.8333, 1.0, 0.1251], ["N", 0.6667, 0.1667, 0.1251], ["N", 0.8333, 0.5, 0.1251], ["N", 0.0, 0.8333, 0.1251], ["N", 1.0, 0.3333, 0.1251], ["Ga", 0.1667, 0.6667, 0.1671], ["Ga", 0.3333, 1.0, 0.1671], ["Ga", 0.1667, 0.1667, 0.1671], ["Ga", 0.3333, 0.5, 0.1671], ["Ga", 0.5, 0.8333, 0.1671], ["Ga", 0.5, 0.3333, 0.1671], ["Ga", 0.6667, 0.6667, 0.1671], ["Ga", 0.8333, 1.0, 0.1671], ["Ga", 0.6667, 0.1667, 0.1671], ["Ga", 0.8333, 0.5, 0.1671], ["Ga", 0.0, 0.8333, 0.1671], ["Ga", 1.0, 0.3333, 0.1671], ["N", 0.0, 0.5, 0.1808], ["N", 0.1667, 0.8333, 0.1808], ["N", 0.0, 0.0, 0.1808], ["N", 0.1667, 0.3333, 0.1808], ["N", 0.3333, 0.6667, 0.1808], ["N", 0.3333, 0.1667, 0.1808], ["N", 0.5, 0.5, 0.1808], ["N", 0.6667, 0.8333, 0.1808], ["N", 0.5, 0.0, 0.1808], ["N", 0.6667, 0.3333, 0.1808], ["N", 0.8333, 0.6667, 0.1808], ["N", 0.8333, 0.1667, 0.1808], ["Ga", 0.0, 0.5, 0.2228], ["Ga", 0.1667, 0.8333, 0.2228], ["Ga", 0.0, 0.0, 0.2228], ["Ga", 0.1667, 0.3333, 0.2228], ["Ga", 0.3333, 0.6667, 0.2228], ["Ga", 0.3333, 0.1667, 0.2228], ["Ga", 0.5, 0.5, 0.2228], ["Ga", 0.6667, 0.8333, 0.2228], ["Ga", 0.5, 0.0, 0.2228], ["Ga", 0.6667, 0.3333, 0.2228], ["Ga", 0.8333, 0.6667, 0.2228], ["Ga", 0.8333, 0.1667, 0.2228], ["N", 0.1667, 0.6667, 0.2365], ["N", 0.3333, 1.0, 0.2365], ["N", 0.1667, 0.1667, 0.2365], ["N", 0.3333, 0.5, 0.2365], ["N", 0.5, 0.8333, 0.2365], ["N", 0.5, 0.3333, 0.2365], ["N", 0.6667, 0.6667, 0.2365], ["N", 0.8333, 1.0, 0.2365], ["N", 0.6667, 0.1667, 0.2365], ["N", 0.8333, 0.5, 0.2365], ["N", 0.0, 0.8333, 0.2365], ["N", 1.0, 0.3333, 0.2365], ["H", 0.3333, 1.0, 0.2584], ["H", 0.1667, 0.1667, 0.2584], ["H", 0.3333, 0.5, 0.2584], ["H", 0.5, 0.8333, 0.2584], ["H", 0.6667, 0.6667, 0.2584], ["H", 0.6667, 0.1667, 0.2584], ["H", 0.8333, 0.5, 0.2584], ["H", 0.0, 0.8333, 0.2584], ["H", 1.0, 0.3333, 0.2584], ["O", 0.8836, 0.4869, 0.8548], ["O", 0.4926, 0.4546, 0.9625], ["Ti", 0.9444, 0.6153, 0.7227], ["Ti", 0.0487, 0.028, 0.9188], ["Ti", 0.122, 0.4008, 0.7096], ["O", 0.0894, 0.1916, 0.7757], ["O", 0.1939, 0.8341, 0.96], ["O", 0.3392, 0.1729, 0.6423], ["O", 0.7229, 0.2518, 0.6876], ["O", 0.2499, 0.1563, 0.919], ["O", 0.2939, 0.894, 0.86], ["O", 0.499, 0.3435, 0.6837], ["O", 0.0686, 0.2164, 0.8994], ["O", 0.2219, 0.5112, 0.6803], ["O", 0.9737, 0.0792, 0.8322], ["Ti", 0.004, 0.3069, 0.7753], ["O", 0.6795, 0.3506, 0.6438], ["O", 0.1135, 0.4307, 0.7479], ["Ti", 0.1669, 0.6775, 0.9369], ["O", 0.3476, 0.1546, 0.9639], ["O", 0.3554, 0.0355, 0.6851], ["O", 0.1626, 0.4262, 0.8062], ["O", 0.6705, 0.6979, 0.6877], ["Ti", 0.6432, 0.5971, 0.8349], ["Ti", 0.2347, 0.2422, 0.7493], ["O", 0.164, 0.1229, 0.6828], ["O", 0.4304, 0.7476, 0.6959], ["O", 0.1237, 0.9159, 0.9128], ["O", 0.9124, 0.358, 0.802], ["Ti", 0.2317, 0.9228, 0.7606], ["Nb", 0.6112, 0.848, 0.6807], ["O", 0.9824, 0.2336, 0.696], ["O", 0.5008, 0.9999, 0.9595], ["Nb", 0.9203, 0.6907, 0.7804], ["O", 0.1833, 0.6461, 0.8444], ["O", 0.8757, 0.5235, 0.7545], ["Ti", 0.0836, 0.0347, 0.8127], ["O", 0.0064, 0.0077, 0.9563], ["Ti", 0.3396, 0.3225, 0.9447], ["O", 0.0218, 0.9984, 0.6408], ["Ti", 0.8471, 0.0788, 0.7218], ["O", 0.8364, 0.6412, 0.9615], ["Nb", 0.303, 0.3811, 0.8116], ["O", 0.77, 0.6465, 0.8038], ["O", 0.6388, 0.8302, 0.9639], ["O", 0.0811, 0.904, 0.8362], ["Ti", 0.9251, 0.1177, 0.8678], ["O", 0.2977, 0.692, 0.638], ["Ti", 0.6505, 0.5453, 0.6664], ["O", 0.6985, 0.8909, 0.7222], ["Ti", 0.7341, 0.4212, 0.8792], ["O", 0.619, 0.8313, 0.6413], ["O", 0.0311, 0.8922, 0.7811], ["Ti", 0.6576, 0.8655, 0.8798], ["O", 0.9965, 0.5091, 0.6426], ["O", 0.2556, 0.3363, 0.7122], ["O", 0.2838, 0.4008, 0.8536], ["O", 0.0898, 0.7549, 0.7444], ["Nb", 0.0166, 0.4658, 0.8338], ["O", 0.328, 0.8292, 0.9153], ["O", 0.7024, 0.3466, 0.9599], ["O", 0.1547, 0.8489, 0.6379], ["Ti", 0.1675, 0.6249, 0.6643], ["Ti", 0.3149, 0.7562, 0.8761], ["O", 0.7595, 0.3128, 0.9074], ["Nb", 0.2121, 0.4017, 0.8891], ["O", 0.8307, 0.9844, 0.68], ["O", 0.5677, 0.0007, 0.6871], ["O", 0.4775, 0.4801, 0.6439], ["O", 0.8379, 0.7149, 0.7388], ["Ti", 0.546, 0.1655, 0.668], ["O", 0.2564, 0.1916, 0.8178], ["Ti", 0.3824, 0.8878, 0.7028], ["O", 0.3611, 0.3732, 0.7714], ["Ti", 0.8416, 0.833, 0.7128], ["O", 0.4805, 0.5416, 0.8163], ["O", 0.1797, 0.3031, 0.643], ["O", 0.525, 0.0679, 0.6375], ["O", 0.0176, 0.6248, 0.9154], ["O", 0.4827, 0.8074, 0.8632], ["Nb", 0.3098, 0.0196, 0.9317], ["O", 0.993, 0.836, 0.6911], ["O", 0.3369, 0.6832, 0.9596], ["O", 0.7595, 0.547, 0.9054], ["Nb", 0.843, 0.5121, 0.9388], ["O", 0.7911, 0.532, 0.691], ["Nb", 0.5121, 0.8267, 0.9389], ["O", 0.7728, 0.6354, 0.6392], ["O", 0.745, 0.0474, 0.8629], ["O", 0.7934, 0.1643, 0.9586], ["O", 0.689, 0.7466, 0.8568], ["O", 0.8582, 0.1837, 0.7524], ["Ti", 0.8381, 0.4153, 0.6723], ["O", 0.3573, 0.4219, 0.9105], ["O", 0.4779, 0.1237, 0.9146], ["O", 0.1972, 0.7773, 0.6879], ["Ti", 0.6643, 0.1537, 0.9337], ["O", 0.2631, 0.0957, 0.7493], ["O", 0.3706, 0.9165, 0.7397], ["Ti", 0.1839, 0.8199, 0.8291], ["O", 0.6163, 0.4438, 0.8544], ["O", 0.1979, 0.3249, 0.9616], ["Nb", 0.3231, 0.3003, 0.6692], ["O", 0.2179, 0.5724, 0.8991], ["O", 0.9975, 0.5003, 0.6996], ["Nb", 0.1557, 0.9479, 0.6696], ["O", 0.8877, 0.174, 0.6383], ["O", 0.0153, 0.5251, 0.9611], ["O", 0.552, 0.738, 0.9101], ["O", 0.6364, 0.9938, 0.9145], ["O", 0.0144, 0.3348, 0.8587], ["O", 0.9576, 0.0102, 0.7298], ["Ti", 0.9851, 0.1273, 0.6609], ["O", 0.2816, 0.9115, 0.7969], ["O", 0.8875, 0.9674, 0.892], ["O", 0.0278, 0.6541, 0.8057]]}, "definitions": "The barrier for holes is the channel's valence edge less the insulator's, and that for electrons is the insulator's conduction edge less the channel's. By our own rule, the glass's valence edge passes over one filled level for every 20 anions, which in oxides usually puts it 0.2 to 0.7 eV under the highest, and with nitrogen can put it further. Its conduction edge passes over up to as many empty levels that are spread over fewer than ten atoms.", "run_times": ["r²SCAN and HSE06 on the channel's crystal (4 atoms): 11 s on 16 vCPUs (Intel Xeon).", "melt, quench and vibrations of the glass with PET-MAD, 6 runs (104 atoms): 1,478 to 1,916 s each on 4 vCPUs (AMD EPYC).", "r²SCAN relaxation of the glass in the DFT code, 6 runs (104 atoms): 357 to 1,342 s each on 16 vCPUs (AMD EPYC, Intel Xeon).", "levels of the glass in the DFT code, once with HSE06 and twice with dielectric-dependent PBE0, 6 runs (104 atoms): 288 to 648 s each on 16 vCPUs (AMD EPYC).", "melt and quench of the insulator on the channel with PET-MAD, 10 runs (284 atoms): 858 to 3,397 s each on 16 vCPUs (AMD EPYC, Intel Xeon).", "r²SCAN relaxation of the stack in the DFT code, 10 runs (374 atoms): 404 to 1,042 s each on 16 vCPUs (AMD EPYC, Intel Xeon)."]}